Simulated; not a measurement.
{"formula": "Pr3TiSb5", "space_group": "P6_3/mcm", "property": "orbital make-up of the electronic states", "method": {"name": "r²SCAN+rVV10, with Löwdin's projections of the states", "program": "our DFT code", "known_error": "In our tests on 61 crystals, our DFT code and VASP agreed within 0.05 eV on a centre and 1 point on a share nine times in ten, but another choice of orbitals often changes a share by 10 to 60% of itself, and typically moves a centre by 0.1 eV, or by 0.3 for an early metal's d and 0.7 for a metal's p."}, "notes": ["Our DFT code projects the states on free atoms' orbitals, made orthogonal by Löwdin's method, and our own script averages over energy, so counts and shares are approximate.", "A shell's centre is the mean energy of the middle 80% of its filled states, over all its element's atoms, and its marks are the means around their 10% and 90% points. Its count includes its share of the bonds, so a formally empty shell has one too.", "Energies are from the Fermi level, and states are counted down to −17 eV. A shell may have gaps between its marks, so its centre is a mean and needn't be a level. Weight in a distant band can pull a mark far out, and the centre too.", "Densities of states are of both spins, and are converged to about 5%, except beside narrow peaks and in dips. Those at the Fermi level are averaged over about 0.1 eV, so beside a steep edge they take in its tail.", "The rest of the states lies in shells that aren't named, such as most elements' outer s, or in no orbital, as between the atoms. Most metals' empty p shells aren't projected on, so their neighbours' counts and shares take in part of that weight.", "The d shell of Pr is wide enough to take in part of the neighbours' states, so its weight in the filled states and at the Fermi level can be too high.", "These states are calculated without spin–orbit coupling, which would split Sb 5p.", "The remaining notes are on the crystal's structure and ground state.", "Pr is calculated as trivalent, with its 4f electrons held in the core, so their moment and levels are left out. Its PAW file is pslibrary's, regenerated with an added f projector that was set by agreement with VASP.", "The ground state's values with spin–orbit coupling are our DFT code's without it, plus the changes that VASP finds in r²SCAN, since our DFT code can't add it with our PAW files that hold 4f electrons in the core."], "structure": {"cell": {"a": 9.49, "c": 6.231}, "sites": [["Pr", "6g", 0.3817, 0, 0.25], ["Ti", "2b", 0, 0, 0], ["Sb", "4d", "1/3", "2/3", 0], ["Sb", "6g", 0.7488, 0, 0.25]], "relaxed_in": "r²SCAN+rVV10", "starting_structure": "a measured one from the Crystallography Open Database"}, "values": {"filled_shells": {"Pr 5d": {"electrons_per_atom": 2.2, "centre_eV": null, "lower_mark_eV": null, "upper_mark_eV": -0.9}, "Ti 3d": {"electrons_per_atom": 2.9, "centre_eV": -1.94, "lower_mark_eV": -4.7, "upper_mark_eV": -0.5}, "Sb 5s": {"electrons_per_atom": 1.6, "centre_eV": -9.38, "lower_mark_eV": -10.5, "upper_mark_eV": -6.4}, "Sb 5p": {"electrons_per_atom": 3.6, "centre_eV": -2.64, "lower_mark_eV": -4.5, "upper_mark_eV": -0.9}}, "states_at_the_fermi_level_per_eV_per_atom": 0.35, "mean_states_per_eV_per_atom_in_ranges_from_the_fermi_level": {"−1.5 to 0 eV": 0.54, "−0.3 to 0 eV": 0.3, "0 to 0.3 eV": 0.32, "0 to 1.5 eV": 0.66}, "shares_at_the_fermi_level_percent": {"Sb 5p": 50, "Pr 5d": 25, "Ti 3d": 20, "Sb 5s": 2, "the rest": 4}, "states_at_the_fermi_level_per_eV_per_atom_of_its_element": {"Pr 5d": 0.26, "Ti 3d": 0.62, "Sb 5s": 0.01, "Sb 5p": 0.32}}, "ground_state": {"method": "r²SCAN+rVV10", "program": "our DFT code", "energy_above_hull_meV_per_atom": 25, "magnetic_order_without_4f_moments": "none"}, "notes_on_the_results": {"notes": ["Part of Pr 5d lies far down, among the s bands, which pull its lower mark down to −8.2 eV, and can pull its centre too, which comes out at −2.86 eV, so neither is given as a value.", "Within 1.5 eV of the Fermi level the density of states, per eV and atom and averaged over about 0.1 eV, is highest (1.24) at −1.40 eV. It stays above half of that from −2.03 to −1.23 eV, which reaches beyond those 1.5 eV. Within 1.5 eV of the Fermi level it is lowest (0.23) at +0.30 eV."]}, "run_times": {"this_property": ["Our DFT code, r²SCAN+rVV10 single point with density of states (18 atoms, 150 k-points, 704-point k-mesh for the density of states): 53 s on 16 vCPUs (AMD EPYC)."]}}